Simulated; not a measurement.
{"material": "amorphous SiO₂/largely crystalline HfO₂ with an oxide layer of 75% Ca and 25% Mg", "family": "dipole layers between amorphous silica and largely crystalline hafnia", "design": {"dopant": "Ca", "codopant": "Mg", "share": 25}, "added_cations_1e14_per_cm2": {"Ca": 5.44, "Mg": 1.81}, "method": "Learned potentials made this structure. NEP89 quenched the two films, and PET-MAD relaxed them, and then, with every mass set to 25 u, melted the middle of the stack at 5000 K, held it at 3200 K for 4.5 ps, cooled it to 1400 K in 9 ps and then to 100 K, and relaxed it. r²SCAN at 500 eV (PAW, Γ point, dipole correction) then relaxed it for up to 12 steps, towards 0.12 eV/Å. Atoms tagged 0 stayed where the potentials put them, and those tagged 2 moved as one body. The undoped stacks' and crystalline oxides' values were calculated beforehand in the DFT code, with the same PAW files. A threshold shift is the vacuum step of a blank, which is the same stack with a layer of HfO₂, less this stack's.", "check_against_measurements": "This method missed its check: for six elements, differences between mean shifts were 0.32 V off, where 0.25 was allowed and predicting no change gives 0.44. That supports a large change's direction, and not its size. The other quantities are unchecked. No measured shift was compared for Ca.", "limits": "There is no silicon channel, gate metal or fixed charge, and the layer was put at the interface by hand. The potentials have no explicit long-range electrostatics. PET-MAD's energies favour large dipoles more than r²SCAN's do, so it probably exaggerates differences between layers. The slab's free faces can set its gap. The melt's height is fixed by an assumed volume for each oxide, which the added thickness mostly repeats.", "note": "This is one small glass. Its step scatters from glass to glass by 0.6 to 1.2 V, depending on the layer, so only the mean of many is a prediction. A state's shares are as the DFT code divides it among the atoms, and another division would give other shares.", "zero_of_the_shifts": "The blank only adds HfO₂ to HfO₂, which should shift nothing, yet its vacuum step lies 0.26 ± 0.05 V from that of the stack with no layer, for an unknown cause. So the zero of these shifts is unsure by about that much, and those from the blank were mostly more negative than the measured ones.", "threshold_shift_of_all_cells_V": {"mean": -0.756, "standard_error": 0.079, "cells": 127, "mean_from_the_stack_with_no_layer": -0.495}, "r2SCAN": {"vacuum_step_hafnia_less_silica_eV": -1.344, "slab_gap_eV": 4.286, "highest_filled_state_shares": {"Si": 0.02, "O": 0.94, "Hf": 0.03, "Ca": 0.01, "Mg": 0.0}, "lowest_empty_state_shares": {"Si": 0.04, "O": 0.49, "Hf": 0.35, "Ca": 0.11, "Mg": 0.01}, "threshold_shift_V": -0.96, "largest_force_left_eV_per_angstrom": 0.074, "dopants": {"Ca": {"effective_coordination_number": 5.08, "oxygen_bond_angstrom": 2.363, "share_of_its_oxygens_on_Si": 0.79, "share_of_its_oxygens_on_Hf": 0.59}, "Mg": {"effective_coordination_number": 4.84, "oxygen_bond_angstrom": 2.078, "share_of_its_oxygens_on_Si": 0.09, "share_of_its_oxygens_on_Hf": 0.91}}, "Si_O_Si_bridges": 40, "oxygens_on_one_Si": 17, "O_O_bonds": 0}, "structure_from_the_learned_potentials": {"cell_angstrom": [10.5, 10.5, 29.0], "elements": "Si O Si Si Si O O Si O O Si O O O O O Si O Si O O O O Si O Si Si O O O O Si O O O Si Si Si O O O Si Si Si Si O Si O O O O O O Si O O Si O O O O O O O O O Si O O Si O O Hf Hf O O O O Hf O Hf O O O O O O O Hf O O O O Hf Hf O O O Hf Hf O O Hf Hf O O O Hf O O O O O O O Hf Hf O Hf O O O O O O O O Hf O Hf O Hf Hf O O Hf O Hf O Hf O Hf Hf O O O Ca O Mg O Mg Ca Ca O O O Ca Ca Ca O", "tags": "0001010000011000011101010110001101000011101101101010110000110100111010112122212111221112112122221221222122112211222122111122111212112112212211111111111111111111", "positions_angstrom": [[4.517, 4.554, 6.423], [3.075, 4.313, 7.117], [4.161, 9.939, 6.441], [1.369, 9.1, 13.216], [8.043, 7.101, 6.506], [4.051, 0.4, 10.53], [4.951, 3.144, 5.767], [3.866, 0.668, 8.921], [1.1, 3.578, 8.783], [8.564, 9.489, 8.872], [5.426, 1.963, 6.784], [8.001, 0.529, 10.824], [8.557, 4.06, 14.386], [9.339, 2.092, 8.512], [1.422, 2.11, 6.676], [8.844, 5.83, 5.91], [1.598, 0.598, 7.257], [7.929, 0.064, 13.477], [3.615, 9.691, 11.571], [6.758, 8.688, 10.531], [9.036, 8.365, 6.568], [5.708, 3.218, 14.533], [6.899, 2.22, 7.349], [10.219, 3.869, 14.727], [2.257, 0.732, 8.735], [5.69, 7.558, 10.926], [8.156, 9.492, 10.396], [7.51, 6.721, 8.004], [4.508, 1.939, 8.138], [8.569, 0.456, 6.615], [4.244, 8.287, 11.024], [9.33, 7.651, 12.442], [5.689, 4.797, 7.53], [0.51, 4.34, 13.449], [2.621, 10.382, 6.221], [6.006, 6.187, 8.303], [9.541, 4.578, 6.625], [8.461, 1.982, 7.13], [6.064, 6.985, 12.404], [5.721, 6.285, 9.902], [9.278, 8.845, 11.344], [9.264, 9.726, 7.405], [4.049, 3.417, 14.876], [4.005, 8.941, 14.598], [1.624, 3.633, 7.23], [1.994, 9.524, 11.743], [8.195, 1.189, 12.29], [5.227, 0.574, 5.969], [5.673, 8.757, 14.347], [0.638, 4.596, 6.366], [9.975, 3.416, 10.714], [5.017, 7.252, 7.582], [9.666, 1.669, 12.788], [6.669, 7.614, 13.768], [9.304, 4.631, 8.259], [4.519, 5.859, 5.432], [5.155, 7.275, 5.955], [0.322, 10.137, 7.449], [0.267, 7.902, 13.186], [4.121, 10.04, 13.086], [6.736, 7.377, 5.571], [0.022, 4.88, 15.984], [4.384, 8.617, 5.534], [4.37, 9.854, 8.08], [9.008, 6.254, 11.852], [7.091, 2.337, 12.432], [7.245, 3.313, 15.145], [8.979, 3.137, 6.108], [2.576, 8.287, 14.015], [10.008, 3.449, 9.144], [3.674, 2.825, 16.313], [7.03, 4.446, 16.295], [3.675, 2.909, 22.047], [1.974, 6.443, 19.358], [8.918, 1.498, 21.562], [3.677, 1.537, 23.522], [1.927, 4.027, 21.745], [7.46, 0.211, 19.074], [0.176, 2.912, 22.043], [7.216, 2.639, 19.996], [5.611, 1.264, 19.354], [2.015, 5.095, 17.768], [5.423, 1.498, 21.561], [3.672, 6.797, 23.493], [2.191, 10.279, 18.081], [0.166, 7.94, 19.824], [10.482, 0.151, 19.32], [1.93, 9.284, 21.733], [5.312, 6.398, 19.495], [5.827, 2.466, 17.898], [7.175, 4.358, 23.566], [0.199, 5.408, 19.61], [3.672, 4.355, 23.568], [0.178, 8.167, 22.014], [5.423, 5.505, 23.131], [8.924, 4.024, 21.751], [0.845, 10.398, 14.01], [3.681, 9.593, 23.552], [8.928, 0.242, 23.139], [0.186, 9.118, 18.011], [5.423, 4.025, 21.756], [0.177, 4.357, 23.56], [7.178, 8.164, 22.018], [5.262, 6.059, 16.228], [0.174, 6.797, 23.485], [5.421, 6.752, 21.539], [3.656, 2.203, 19.668], [8.882, 6.663, 19.442], [5.432, 9.282, 21.736], [1.927, 6.757, 21.535], [5.632, 7.516, 17.715], [3.941, 7.612, 15.864], [7.172, 1.539, 23.523], [0.179, 9.595, 23.552], [0.177, 1.538, 23.513], [8.932, 1.446, 19.476], [3.679, 8.164, 22.015], [7.172, 6.797, 23.494], [7.186, 3.923, 18.297], [5.194, 4.991, 17.911], [8.899, 8.002, 17.808], [8.94, 2.774, 17.976], [8.919, 6.753, 21.536], [7.182, 9.594, 23.557], [7.086, 5.371, 19.698], [5.059, 10.07, 18.429], [3.627, 7.92, 19.587], [1.927, 5.505, 23.124], [7.162, 7.872, 19.944], [7.172, 2.911, 22.049], [0.204, 2.696, 19.938], [9.463, 0.687, 14.768], [8.925, 5.505, 23.126], [1.712, 7.761, 17.575], [10.048, 10.141, 16.385], [5.43, 0.243, 23.14], [1.931, 1.501, 21.56], [0.175, 4.074, 18.091], [8.927, 9.282, 21.734], [1.93, 0.243, 23.138], [6.693, 6.489, 14.926], [1.767, 1.351, 19.376], [3.666, 8.909, 17.644], [3.609, 5.343, 19.824], [7.74, 1.81, 15.404], [1.501, 2.484, 17.804], [8.462, 4.219, 12.039], [0.046, 2.355, 15.231], [6.905, 8.991, 18.392], [3.211, 2.621, 13.764], [3.585, 3.698, 18.115], [5.79, 0.975, 13.855], [1.171, 2.624, 12.272], [3.779, 10.067, 15.752], [3.908, 5.066, 15.051], [8.863, 5.294, 17.94], [2.122, 1.252, 15.853], [1.976, 6.211, 15.608], [8.702, 6.329, 15.996], [8.25, 7.962, 13.694]]}, "structure_after_r2SCAN": {"cell_angstrom": [10.5, 10.5, 29.0], "elements": "Si O Si Si Si O O Si O O Si O O O O O Si O Si O O O O Si O Si Si O O O O Si O O O Si Si Si O O O Si Si Si Si O Si O O O O O O Si O O Si O O O O O O O O O Si O O Si O O Hf Hf O O O O Hf O Hf O O O O O O O Hf O O O O Hf Hf O O O Hf Hf O O Hf Hf O O O Hf O O O O O O O Hf Hf O Hf O O O O O O O O Hf O Hf O Hf Hf O O Hf O Hf O Hf O Hf Hf O O O Ca O Mg O Mg Ca Ca O O O Ca Ca Ca O", "tags": "0001010000011000011101010110001101000011101101101010110000110100111010112122212111221112112122221221222122112211222122111122111212112112212211111111111111111111", "positions_angstrom": [[4.517, 4.554, 6.423], [3.075, 4.313, 7.117], [4.161, 9.939, 6.441], [1.203, 9.212, 13.181], [8.043, 7.101, 6.506], [4.016, 0.434, 10.534], [4.951, 3.144, 5.767], [3.866, 0.668, 8.921], [1.1, 3.578, 8.783], [8.564, 9.489, 8.872], [5.426, 1.963, 6.784], [7.892, 0.638, 10.747], [8.306, 4.172, 14.414], [9.339, 2.092, 8.512], [1.422, 2.11, 6.676], [8.844, 5.83, 5.91], [1.598, 0.598, 7.257], [7.729, 0.178, 13.398], [3.497, 9.736, 11.549], [6.624, 8.819, 10.453], [9.036, 8.365, 6.568], [5.461, 3.31, 14.487], [6.899, 2.22, 7.349], [9.964, 3.99, 14.727], [2.257, 0.732, 8.735], [5.597, 7.661, 10.89], [8.048, 9.587, 10.364], [7.51, 6.721, 8.004], [4.508, 1.939, 8.138], [8.569, 0.456, 6.615], [4.114, 8.334, 10.98], [9.159, 7.765, 12.48], [5.689, 4.797, 7.53], [0.189, 4.443, 13.403], [2.621, 10.382, 6.221], [6.006, 6.187, 8.303], [9.541, 4.578, 6.625], [8.461, 1.982, 7.13], [5.948, 7.196, 12.411], [5.696, 6.355, 9.903], [9.111, 8.968, 11.396], [9.264, 9.726, 7.405], [3.818, 3.56, 14.86], [3.832, 9.079, 14.599], [1.624, 3.633, 7.23], [1.871, 9.603, 11.716], [8.014, 1.309, 12.219], [5.227, 0.574, 5.969], [5.529, 8.923, 14.411], [0.638, 4.596, 6.366], [9.936, 3.479, 10.706], [5.017, 7.252, 7.582], [9.461, 1.811, 12.766], [6.517, 7.784, 13.802], [9.304, 4.631, 8.259], [4.519, 5.859, 5.432], [5.155, 7.275, 5.955], [0.322, 10.137, 7.449], [0.128, 7.981, 13.173], [3.991, 10.106, 13.063], [6.736, 7.377, 5.571], [-0.204, 5.02, 15.958], [4.384, 8.617, 5.534], [4.37, 9.854, 8.08], [8.771, 6.385, 11.894], [6.92, 2.463, 12.345], [6.984, 3.424, 15.137], [8.979, 3.137, 6.108], [2.399, 8.433, 14.016], [10.008, 3.449, 9.144], [3.437, 2.988, 16.302], [6.728, 4.556, 16.276], [3.412, 3.079, 22.035], [1.721, 6.614, 19.351], [8.655, 1.668, 21.55], [3.414, 1.707, 23.51], [1.665, 4.197, 21.733], [7.211, 0.382, 19.06], [-0.087, 3.082, 22.031], [6.955, 2.813, 19.981], [5.353, 1.43, 19.342], [1.756, 5.265, 17.762], [5.161, 1.668, 21.549], [3.41, 6.967, 23.48], [1.96, 10.45, 18.077], [-0.084, 8.12, 19.806], [10.225, 0.335, 19.272], [1.667, 9.454, 21.721], [5.059, 6.569, 19.489], [5.575, 2.616, 17.886], [6.913, 4.528, 23.554], [-0.065, 5.586, 19.596], [3.409, 4.525, 23.556], [-0.084, 8.337, 22.002], [5.161, 5.675, 23.119], [8.661, 4.194, 21.739], [0.632, 10.516, 13.931], [3.418, 9.763, 23.54], [8.665, 0.412, 23.127], [-0.04, 9.285, 17.995], [5.16, 4.195, 21.743], [-0.085, 4.527, 23.548], [6.915, 8.334, 22.006], [5.054, 6.192, 16.226], [-0.088, 6.967, 23.473], [5.158, 6.922, 21.527], [3.399, 2.377, 19.663], [8.619, 6.841, 19.421], [5.17, 9.452, 21.724], [1.665, 6.927, 21.523], [5.389, 7.671, 17.709], [3.746, 7.759, 15.847], [6.91, 1.709, 23.511], [-0.083, 9.765, 23.54], [-0.086, 1.708, 23.5], [8.673, 1.615, 19.466], [3.417, 8.334, 22.003], [6.91, 6.967, 23.482], [6.926, 4.086, 18.293], [4.943, 5.149, 17.921], [8.663, 8.175, 17.79], [8.682, 2.941, 17.96], [8.657, 6.923, 21.524], [6.919, 9.764, 23.545], [6.838, 5.545, 19.69], [4.809, 10.234, 18.422], [3.372, 8.089, 19.575], [1.664, 5.675, 23.112], [6.907, 8.052, 19.928], [6.91, 3.081, 22.036], [-0.053, 2.879, 19.918], [9.248, 0.807, 14.719], [8.662, 5.675, 23.114], [1.483, 7.928, 17.548], [9.844, 10.265, 16.337], [5.168, 0.413, 23.128], [1.668, 1.671, 21.548], [-0.084, 4.241, 18.096], [8.665, 9.452, 21.722], [1.668, 0.413, 23.125], [6.493, 6.633, 14.934], [1.511, 1.528, 19.355], [3.434, 9.074, 17.63], [3.348, 5.517, 19.822], [7.487, 1.913, 15.362], [1.253, 2.655, 17.788], [8.442, 4.291, 12.067], [-0.191, 2.477, 15.221], [6.663, 9.162, 18.365], [2.936, 2.79, 13.763], [3.319, 3.867, 18.104], [5.641, 1.087, 13.812], [1.022, 2.732, 12.31], [3.565, 10.22, 15.732], [3.704, 5.212, 15.039], [8.599, 5.468, 17.911], [1.903, 1.409, 15.863], [1.761, 6.392, 15.605], [8.51, 6.522, 15.974], [8.118, 8.096, 13.77]]}, "run_times": ["melt and quench of 2 cells with the learned potential PET-MAD, 64 runs (160 atoms): 1,933 to 5,438 s each on 4 vCPUs (AMD EPYC, Intel Xeon).", "r²SCAN relaxation, 127 runs (160 atoms): 93 to 488 s each on 16 vCPUs (AMD EPYC, Intel Xeon).", "HSE06 single point, 4 runs (160 atoms): 426 to 916 s each on 16 vCPUs (AMD EPYC, Intel Xeon)."]}